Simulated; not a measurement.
{"subject": "Diffusion of O as an interstitial along the coincidence interface of B20 CoSi(001) with TiN(001)", "series": ["Interstitials diffusing along the coincidence interface of B20 CoSi(001) with TiN(001), in which the moving element changes", "Diffusion of O as an interstitial along interfaces of CoSi (B20), in which the liner or cap changes"], "method": "Plane-wave PAW r²SCAN, at a cutoff of 540 eV, with no spin–orbit coupling, zero-point energy, tunnelling or entropy. The periodic cell has 168 sites and one defect, 8.8 Å from its images. Its size is fixed, as are the atoms at its second interface, 13.8 Å away through the CoSi and 9.1 Å on the other side. The perfect crystal's cell has 128 sites, and meshes that are about as dense. A learned potential proposed the defect's forms and the hops between them, some of several atoms at once, from 4.5 Å into the CoSi, where heights are negative, to 1.0 Å beyond the interface. The guest wasn't tried on the sites of the TiN or inside that, where it may lie lower. An optimiser of ours then relaxed on r²SCAN's forces the forms that might be lowest, and the forms and saddles of the lowest routes, aiming at 0.03 eV/Å, on 5 k-points and with a Gaussian smearing of 0.25 eV. Those runs had no spin. For some lesser hop it found only a path that stays under the route's top, and no saddle. Hops in which atoms pass from site to site in a ring round the cell, or that take an antisite about half its width from the rest of the defect, were left out. Each relaxed hop was traced from end to end, in steps that move no atom by more than about 1 Å, so a short one may have no points but its ends and its top. No frequencies were calculated. Each energy is a single point on 33 k-points, with a search for lower electronic states, extrapolated from a smearing of 0.15 eV. There the program solves a few k-points and interpolates to the rest, and the search's trials take a coarser mesh. The other methods are such single points on r²SCAN's deciding structures, on 33 k-points, scaled to their own volume of CoSi: PBEsol (510 eV, lengths × 1.0007) and RPBE (510 eV, lengths × 1.0174). Lengths, charges and moments are r²SCAN's. A route is a chain of hops that carries O on without end, at least partly along the named direction, and its migration barrier is its highest point over that defect's lowest form. Each migration barrier counts from the lowest state in its own cell, so where the interface binds the mover it can have a higher one than the crystal and still carry more.", "known_errors": "In random cases without a gap, a second search, twice as hard and on another potential, changed the easiest direction's value by 0.03 eV on average (2% of the mean value), and by over 0.1 eV in 4 of 32, and the other direction's by 0.02 eV on average (1% of the mean value), and by over 0.1 eV in 3 of 32. In tests, mostly of metals' grain boundaries, a new search in a cell of about twice the area changed the easiest direction's value by 0.15 eV on average (8% of the mean value), and by over 0.1 eV in 7 of 12, and the other direction's by 0.13 eV on average (6% of the mean value), and by over 0.1 eV in 3 of 11. One ordered boundary or interface at 0 K isn't a real one, which is more disordered and has many routes.", "lab_check": "This sort missed its lab check, of activation energies along wires' interfaces. Differences between liners or caps were off by 0.39 eV, or 128% of their measured size. Real liners and caps are often amorphous, and ours are crystals.", "clean_interface": {"method": "r²SCAN", "surface_cells_of_wire_and_partner": [4, 9], "angle_between_their_shortest_lattice_vectors_deg": 0.0, "wire_strain_percent": 0, "partner_principal_strains_percent": [-2.4, -2.4], "wire_thickness_A": 13.8, "partner_thickness_A": 9.1, "wire_atoms_in_a_full_layer": 16, "wire_atoms_added_at_the_interface": 0, "wires_outer_layers": [{"atoms": 16, "spacing_from_the_partners_first_layer_A": 2.68}], "pairs_across_the_interface": {"Co-N": {"shortest_A": 2.12, "within_2.36_A": {"pairs_per_nm2": 2.6, "mean_A": 2.17}}, "Co-Ti": {"shortest_A": 2.52, "within_3.43_A": {"pairs_per_nm2": 20.8, "mean_A": 2.92}}, "Si-N": {"shortest_A": 2.31}, "Si-Ti": {"shortest_A": 2.54, "within_3.25_A": {"pairs_per_nm2": 14.3, "mean_A": 2.78}}}, "work_of_separation_J_m2": 1.19, "work_of_parting_one_layer_within_the_wire_J_m2": 2.92, "doubts": ["Some of these results are doubtful; see the notes after them."], "found_by": "learned potentials' searches over translations and the number of the wire's formula units, with the lowest forms relaxed in r²SCAN. The orientation and termination were chosen, and the interface was kept sharp.", "notes_on_the_results": {"doubts": ["It has an electronic state 0.11 eV a cell below the one in which it was relaxed."]}}, "doubts": ["Some of these results are doubtful; see the notes after them."], "in_the_perfect_crystal": [{"defect": "O as an interstitial", "searched": {"PET-MAD": {"starts": 31, "forms": 3, "paths": 49}, "r²SCAN": {"forms": 2, "paths": 6, "further_tops_looked_at": 8}}, "forms": [{"form": "A", "O": {"neighbours_A": {"Si": [1.7, 1.72], "Co": [1.83, 1.87]}, "next_atom_beyond_those_A": 2.6, "Voronoi_volume_A3": 7.9, "Bader_charge_e": -1.62, "moment_muB": 0.04}, "over_the_lowest_form_eV": {"r²SCAN": 0.0}}], "main_hops": [{"hop": 1, "between_forms": ["A", "A"], "atoms_that_move_A": [["O", 2.36]], "O_at_the_top": {"neighbours_A": {"Si": [1.65, 1.78], "Co": [1.82]}, "next_atom_beyond_those_A": 2.18, "Voronoi_volume_A3": 7.9, "Bader_charge_e": -1.61, "moment_muB": 0.04}, "top_over_its_two_ends_eV": {"r²SCAN": [1.1, 1.1]}, "top_over_the_lowest_form_eV": {"r²SCAN": 1.1}}, {"hop": 2, "between_forms": ["A", "A"], "atoms_that_move_A": [["O", 1.87]], "O_at_the_top": {"neighbours_A": {"Si": [1.65, 1.97, 2.22], "Co": [1.78, 1.89]}, "next_atom_beyond_those_A": 2.78, "Voronoi_volume_A3": 8.1, "Bader_charge_e": -1.6, "moment_muB": 0.04}, "top_over_its_two_ends_eV": {"r²SCAN": [1.12, 1.12]}, "top_over_the_lowest_form_eV": {"r²SCAN": 1.12}}], "lowest_route_in_any_direction": {"hops_in_a_repeat": 8, "repeat_A": 4.38, "highest_hop": 2, "migration_barrier_eV": {"r²SCAN": 1.12, "PBEsol": 0.97, "RPBE": 0.93}}}], "at_the_interface": [{"defect": "O as an interstitial", "searched": {"PET-MAD": {"starts": 224, "forms": 84, "paths": 474}, "r²SCAN": {"forms": 28, "paths": 17, "further_tops_looked_at": 17}}, "forms": [{"form": "A", "O": {"height_A": -0.7, "neighbours_A": {"Si": [1.77, 1.8], "Co": [2.0], "Ti": [2.02]}, "next_atom_beyond_those_A": 2.77, "Voronoi_volume_A3": 9.9, "Bader_charge_e": -1.61, "moment_muB": 0.03}, "over_the_lowest_form_eV": {"r²SCAN": 0.0}}, {"form": "B", "O": {"height_A": -0.7, "neighbours_A": {"Si": [1.78, 1.8], "Co": [1.98], "Ti": [2.03]}, "next_atom_beyond_those_A": 2.73, "Voronoi_volume_A3": 9.8, "Bader_charge_e": -1.61, "moment_muB": 0.04}, "over_the_lowest_form_eV": {"r²SCAN": 0.09}}, {"form": "C", "O": {"height_A": -0.49, "neighbours_A": {"Si": [1.7], "Co": [1.88], "Ti": [2.01, 2.01]}, "next_atom_beyond_those_A": 2.35, "Voronoi_volume_A3": 8.9, "Bader_charge_e": -1.47, "moment_muB": 0.01}, "over_the_lowest_form_eV": {"r²SCAN": 0.19}}, {"form": "D", "O": {"height_A": -0.54, "neighbours_A": {"Si": [1.65], "Ti": [1.89], "Co": [1.91]}, "next_atom_beyond_those_A": 2.6, "Voronoi_volume_A3": 10.2, "Bader_charge_e": -1.46, "moment_muB": -0.02}, "over_the_lowest_form_eV": {"r²SCAN": 0.2}}, {"form": "E", "O": {"height_A": -0.72, "neighbours_A": {"Si": [1.7], "Co": [1.95, 1.97], "Ti": [2.06]}, "next_atom_beyond_those_A": 2.6, "Voronoi_volume_A3": 9.5, "Bader_charge_e": -1.44, "moment_muB": -0.0}, "over_the_lowest_form_eV": {"r²SCAN": 0.42}}, {"form": "F", "O": {"height_A": -0.62, "neighbours_A": {"Si": [1.77, 1.82], "Co": [1.96], "Ti": [1.97]}, "next_atom_beyond_those_A": 2.66, "Voronoi_volume_A3": 9.6, "Bader_charge_e": -1.59, "moment_muB": 0.02}, "over_the_lowest_form_eV": {"r²SCAN": 0.47}}, {"form": "G", "O": {"height_A": -0.25, "neighbours_A": {"Si": [1.7], "Co": [1.85], "Ti": [1.98, 2.12]}, "next_atom_beyond_those_A": 2.28, "Voronoi_volume_A3": 9.0, "Bader_charge_e": -1.45, "moment_muB": -0.0}, "over_the_lowest_form_eV": {"r²SCAN": 0.52}}, {"form": "H", "O": {"height_A": -0.56, "neighbours_A": {"Si": [1.69], "Co": [1.84, 2.02], "Ti": [1.95]}, "next_atom_beyond_those_A": 2.5, "Voronoi_volume_A3": 9.7, "Bader_charge_e": -1.43, "moment_muB": 0.01}, "over_the_lowest_form_eV": {"r²SCAN": 0.64}}, {"form": "I", "O": {"height_A": -0.82, "neighbours_A": {"Si": [1.71], "Co": [1.92, 2.04], "Ti": [2.03]}, "next_atom_beyond_those_A": 2.48, "Voronoi_volume_A3": 9.2, "Bader_charge_e": -1.47, "moment_muB": 0.0}, "over_the_lowest_form_eV": {"r²SCAN": 0.75}}, {"form": "J", "O": {"height_A": -0.82, "neighbours_A": {"Si": [1.71], "Co": [1.92, 2.03], "Ti": [2.03]}, "next_atom_beyond_those_A": 2.48, "Voronoi_volume_A3": 9.2, "Bader_charge_e": -1.47, "moment_muB": -0.0}, "over_the_lowest_form_eV": {"r²SCAN": 0.75}}, {"form": "K", "O": {"height_A": -0.54, "neighbours_A": {"Si": [1.79, 1.81], "Co": [1.95], "Ti": [2.05]}, "next_atom_beyond_those_A": 2.49, "Voronoi_volume_A3": 9.5, "Bader_charge_e": -1.6, "moment_muB": -0.01}, "over_the_lowest_form_eV": {"r²SCAN": 0.76}}, {"form": "L", "O": {"height_A": -0.27, "neighbours_A": {"Si": [1.66], "Co": [1.89], "Ti": [1.99, 2.12]}, "next_atom_beyond_those_A": 2.32, "Voronoi_volume_A3": 9.4, "Bader_charge_e": -1.47, "moment_muB": 0.0}, "over_the_lowest_form_eV": {"r²SCAN": 0.82}}, {"form": "M", "O": {"height_A": -0.59, "neighbours_A": {"Si": [1.68], "Co": [1.91, 2.19], "Ti": [1.96]}, "next_atom_beyond_those_A": 2.65, "Voronoi_volume_A3": 10.3, "Bader_charge_e": -1.44, "moment_muB": 0.02}, "over_the_lowest_form_eV": {"r²SCAN": 1.06}}, {"form": "N", "O": {"height_A": -0.72, "neighbours_A": {"Si": [1.69, 1.81], "Co": [1.92]}, "next_atom_beyond_those_A": 2.24, "Voronoi_volume_A3": 9.5, "Bader_charge_e": -1.65, "moment_muB": -0.01}, "over_the_lowest_form_eV": {"r²SCAN": 1.38}}], "main_hops": [{"hop": 1, "between_forms": ["J", "M"], "atoms_that_move_A": [["O", 1.34]], "O_at_the_top": {"height_A": -0.59, "neighbours_A": {"Si": [1.68], "Co": [1.91, 2.19], "Ti": [1.96]}, "next_atom_beyond_those_A": 2.65, "Voronoi_volume_A3": 10.3, "Bader_charge_e": -1.44, "moment_muB": 0.02}, "top": "Its higher end, as no barrier was found between the two.", "top_over_its_two_ends_eV": {"r²SCAN": [0.31, 0.0]}, "top_over_the_lowest_form_eV": {"r²SCAN": 1.06}}, {"hop": 2, "between_forms": ["M", "C"], "atoms_that_move_A": [["O", 1.68]], "O_at_the_top": {"height_A": -0.47, "neighbours_A": {"Si": [1.66], "Ti": [1.94]}, "next_atom_beyond_those_A": 2.34, "Voronoi_volume_A3": 10.4, "Bader_charge_e": -1.43, "moment_muB": 0.0}, "top_over_its_two_ends_eV": {"r²SCAN": [0.06, 0.93]}, "top_over_the_lowest_form_eV": {"r²SCAN": 1.12}}, {"hop": 3, "between_forms": ["D", "J"], "atoms_that_move_A": [["O", 1.41]], "O_at_the_top": {"height_A": -0.62, "neighbours_A": {"Si": [1.91, 2.06], "Co": [1.99, 2.3], "Ti": [2.14, 2.23]}, "next_atom_beyond_those_A": 2.46, "Voronoi_volume_A3": 9.4, "Bader_charge_e": -1.46, "moment_muB": -0.0}, "top_over_its_two_ends_eV": {"r²SCAN": [0.98, 0.43]}, "top_over_the_lowest_form_eV": {"r²SCAN": 1.18}}, {"hop": 4, "between_forms": ["E", "H"], "atoms_that_move_A": [["O", 1.26]], "O_at_the_top": {"height_A": -0.52, "neighbours_A": {"Co": [1.86, 1.89], "Ti": [1.88]}, "next_atom_beyond_those_A": 2.17, "Voronoi_volume_A3": 9.7, "Bader_charge_e": -1.21, "moment_muB": 0.01}, "top_over_its_two_ends_eV": {"r²SCAN": [1.03, 0.81]}, "top_over_the_lowest_form_eV": {"r²SCAN": 1.45}}, {"hop": 5, "between_forms": ["D", "K"], "atoms_that_move_A": [["O", 3.28]], "O_at_the_top": {"height_A": -0.84, "neighbours_A": {"Si": [1.72, 1.73], "Co": [2.0]}, "next_atom_beyond_those_A": 2.4, "Voronoi_volume_A3": 9.7, "Bader_charge_e": -1.66, "moment_muB": 0.0}, "top_over_its_two_ends_eV": {"r²SCAN": [1.29, 0.73]}, "top_over_the_lowest_form_eV": {"r²SCAN": 1.49}}, {"hop": 6, "between_forms": ["G", "D"], "atoms_that_move_A": [["O", 3.69]], "O_at_the_top": {"height_A": -0.84, "neighbours_A": {"Si": [1.72, 1.74], "Co": [2.0]}, "next_atom_beyond_those_A": 2.4, "Voronoi_volume_A3": 9.7, "Bader_charge_e": -1.66, "moment_muB": 0.0}, "top_over_its_two_ends_eV": {"r²SCAN": [0.97, 1.29]}, "top_over_the_lowest_form_eV": {"r²SCAN": 1.49}}, {"hop": 7, "between_forms": ["N", "F"], "atoms_that_move_A": [["O", 1.86]], "O_at_the_top": {"height_A": -0.66, "neighbours_A": {"Si": [1.67, 2.18], "Co": [1.85], "Ti": [2.01]}, "next_atom_beyond_those_A": 2.38, "Voronoi_volume_A3": 9.6, "Bader_charge_e": -1.48, "moment_muB": 0.01}, "top_over_its_two_ends_eV": {"r²SCAN": [0.22, 1.12]}, "top_over_the_lowest_form_eV": {"r²SCAN": 1.59}}, {"hop": 8, "between_forms": ["I", "L"], "atoms_that_move_A": [["O", 2.55]], "O_at_the_top": {"height_A": -0.5, "neighbours_A": {"Co": [1.86, 1.98], "Si": [2.04], "Ti": [2.04], "N": [2.26]}, "next_atom_beyond_those_A": 2.68, "Voronoi_volume_A3": 9.6, "Bader_charge_e": -1.22, "moment_muB": -0.0}, "top_over_its_two_ends_eV": {"r²SCAN": [1.16, 1.09]}, "top_over_the_lowest_form_eV": {"r²SCAN": 1.91}}], "lowest_route_along_[100]": {"hops_in_a_repeat": 9, "repeat_A": {"[100]": 8.76, "[010]": 0.0}, "highest_hop": 8, "migration_barrier_eV": {"r²SCAN": 1.91, "RPBE": 1.7}}, "lowest_route_along_[010]": {"hops_in_a_repeat": 6, "repeat_A": {"[100]": 0.0, "[010]": 8.76}, "highest_hop": 5, "migration_barrier_eV": {"r²SCAN": 1.49, "RPBE": 1.14}}}], "result": {"in the perfect crystal": {"migration_barrier_eV": {"r²SCAN": 1.12, "PBEsol": 0.97, "RPBE": 0.93}}, "along [100]": {"migration_barrier_eV": {"r²SCAN": 1.91, "RPBE": 1.7}}, "along [010]": {"migration_barrier_eV": {"r²SCAN": 1.49, "RPBE": 1.14}}, "segregation_energy_eV_negative_if_bound": {"r²SCAN": -3.59, "RPBE": -3.33}, "easiest_top_over_the_lowest_state_in_the_perfect_crystal_eV": {"r²SCAN": -2.1, "RPBE": -2.2}, "easiest_direction_less_the_perfect_crystal_eV": {"r²SCAN": 0.37, "RPBE": 0.21}, "agreement": "The methods agree on the sign. In r²SCAN and RPBE the migration barrier is higher along the interface. They span 0.16 eV, or 43% of the largest.", "with_the_segregation_energy_counted": {"about": "That difference plus the segregation energy is the change in the activation energy of the flux that this defect carries, while it's dilute and in equilibrium with the perfect crystal. A strongly bound one soon fills its sites, and then gains less. Another defect may carry more.", "easiest_direction_less_the_perfect_crystal_eV": {"r²SCAN": -3.21, "RPBE": -3.12}, "agreement": "The methods agree on the sign. In r²SCAN and RPBE that flux has a lower activation energy along the interface. They span 0.09 eV, or 3% of the largest."}, "log10_rates": {"about": "The common logarithm of (kT/h) exp(−E/kT), per second, with that migration barrier as E. The prefactor is assumed, and entropies and correlation are left out, so it may be off by a few powers of ten. It's for a defect that is already there.", "at_100_C": {"easiest direction": {"r²SCAN": -7.2, "RPBE": -2.5, "spread": 4.7}, "perfect crystal": {"r²SCAN": -2.2, "PBEsol": -0.2, "RPBE": 0.3, "spread": 2.5}}, "at_400_C": {"easiest direction": {"r²SCAN": 2.0, "RPBE": 4.6, "spread": 2.6}, "perfect crystal": {"r²SCAN": 4.8, "PBEsol": 5.9, "RPBE": 6.2, "spread": 1.4}}}}, "structures": {"of": "O as an interstitial, at the interface, relaxed in r²SCAN", "cell_A": [[8.7644, 0.0, 0.0], [0.0, 8.7644, 0.0], [0.3739, -0.2169, 22.9423]], "interface_at_z_A": 11.47, "symbols": "Co Co Co Co Si Si Si Si Si Si Si Si Co Co Co Co Ti N Ti N Ti N Ti N Ti N Ti N Ti N Ti N Ti N Co Co Co Co Si Si Si Si Si Si Si Si Co Co Co Co Co Co Co Co Si Si Si Si Si Si Si Si Co Co Co Co Co Co Co Co Si Si Si Si Si Si Si Si Co Co Co Co Co Co Co Co Si Si Si Si Si Si Si Si Co Co Co Co Co Co Co Co Si Si Si Si Si Si Si Si Co Co Co Co Ti N Ti N Ti N Ti N Ti N Ti N Ti N Ti N Ti N Ti N Ti N Ti N Ti N Ti N Ti N Ti N Ti N Ti N Ti N Ti N Ti N Ti N Ti N Ti N Ti N Ti N Ti N O", "lowest_form_A": [[0.65, 1.55, 21.66], [0.42, 5.92, 21.17], [5.05, 1.56, 21.61], [5.1, 5.92, 21.3], [8.55, 8.21, 21.55], [8.51, 3.62, 21.56], [4.18, 8.14, 21.56], [4.16, 3.7, 21.56], [2.82, 1.48, 22.14], [2.77, 5.88, 22.1], [7.2, 1.49, 22.33], [7.16, 5.87, 22.26], [1.95, 8.06, 22.34], [1.91, 3.78, 22.34], [6.36, 8.09, 22.39], [6.33, 3.73, 22.41], [1.51, 1.5, 19.15], [8.78, 0.05, 19.06], [1.55, 7.34, 19.14], [8.83, 5.88, 19.2], [1.54, 4.4, 19.21], [8.79, 2.94, 19.04], [7.35, 1.5, 19.69], [5.92, 0.06, 19.01], [7.33, 7.34, 19.23], [5.85, 5.88, 19.28], [7.34, 4.4, 19.21], [5.94, 2.94, 19.01], [4.46, 1.49, 19.3], [2.97, 0.06, 19.06], [4.41, 7.34, 19.05], [2.96, 5.87, 19.04], [4.43, 4.42, 19.06], [2.96, 2.93, 19.07], [8.15, 7.36, 0.67], [8.13, 3.04, 0.78], [3.75, 7.36, 0.67], [3.73, 3.02, 0.73], [0.27, 0.84, 0.78], [0.23, 5.26, 0.71], [4.62, 0.84, 0.77], [4.6, 5.26, 0.7], [1.62, 7.42, 1.52], [1.6, 3.05, 1.53], [6.0, 7.43, 1.54], [5.97, 3.06, 1.57], [2.48, 0.81, 1.61], [2.47, 5.2, 1.58], [6.87, 0.81, 1.62], [6.86, 5.21, 1.6], [0.28, 1.74, 2.89], [0.28, 6.12, 2.87], [4.66, 1.74, 2.89], [4.66, 6.12, 2.86], [8.18, 8.26, 2.92], [8.18, 3.9, 2.94], [3.79, 8.25, 2.92], [3.79, 3.89, 2.93], [2.43, 1.7, 3.74], [2.42, 6.08, 3.72], [6.8, 1.7, 3.74], [6.8, 6.08, 3.73], [1.56, 8.31, 3.78], [1.56, 3.94, 3.79], [5.93, 8.31, 3.78], [5.93, 3.94, 3.79], [8.12, 7.4, 5.06], [8.12, 3.03, 5.06], [3.75, 7.4, 5.07], [3.75, 3.03, 5.07], [0.23, 0.87, 5.1], [0.23, 5.26, 5.11], [4.61, 0.88, 5.11], [4.61, 5.26, 5.12], [1.6, 7.45, 5.92], [1.6, 3.08, 5.91], [5.98, 7.45, 5.92], [5.98, 3.08, 5.93], [2.47, 0.84, 5.96], [2.47, 5.23, 5.97], [6.85, 0.83, 5.96], [6.84, 5.22, 5.96], [0.3, 1.75, 7.22], [0.27, 6.13, 7.25], [4.68, 1.78, 7.25], [4.68, 6.13, 7.3], [8.18, 8.28, 7.29], [8.17, 3.9, 7.29], [3.79, 8.29, 7.3], [3.79, 3.92, 7.3], [2.42, 1.69, 8.09], [2.4, 6.1, 8.12], [6.81, 1.68, 8.09], [6.85, 6.12, 8.08], [1.54, 8.33, 8.11], [1.53, 3.94, 8.12], [5.94, 8.35, 8.12], [5.95, 4.01, 8.2], [8.14, 7.44, 9.43], [8.14, 2.94, 9.35], [3.71, 7.46, 9.39], [3.71, 3.03, 9.42], [0.25, 0.85, 9.56], [0.17, 5.24, 9.59], [4.58, 0.86, 9.61], [4.5, 5.28, 9.6], [1.58, 7.39, 10.32], [1.52, 2.97, 10.18], [5.97, 7.57, 10.22], [5.86, 2.88, 10.13], [2.42, 0.78, 10.26], [2.37, 5.2, 10.26], [6.88, 0.87, 10.47], [7.18, 4.53, 10.84], [5.89, 5.86, 12.78], [4.42, 4.38, 12.78], [5.86, 2.91, 12.74], [4.42, 1.48, 12.74], [5.9, -0.01, 12.76], [4.43, 7.32, 12.77], [3.0, 5.85, 12.66], [1.49, 4.42, 12.79], [2.95, 2.93, 12.27], [1.48, 1.47, 12.8], [2.99, 0.03, 12.63], [1.53, 7.32, 12.75], [8.89, 5.89, 12.25], [7.38, 4.42, 12.72], [8.82, 2.94, 12.6], [7.36, 1.42, 12.51], [8.85, -0.01, 12.22], [7.41, 7.29, 12.79], [4.41, 4.38, 14.86], [2.96, 2.94, 14.84], [4.41, 1.5, 14.82], [2.96, 0.02, 14.8], [4.44, 7.34, 14.88], [2.96, 5.86, 14.81], [1.5, 4.39, 14.79], [8.81, 2.94, 14.78], [1.51, 1.48, 14.78], [8.82, 0.02, 14.83], [1.49, 7.33, 14.85], [8.83, 5.86, 14.9], [7.39, 4.42, 14.81], [5.91, 2.93, 14.8], [7.39, 1.46, 14.78], [5.91, 0.02, 14.82], [7.4, 7.32, 14.84], [5.9, 5.86, 14.86], [2.98, 2.94, 17.02], [1.5, 1.49, 17.0], [2.98, 0.04, 16.98], [1.5, 7.34, 17.04], [2.95, 5.86, 16.96], [1.5, 4.4, 17.05], [8.79, 2.94, 17.0], [7.36, 1.49, 16.9], [8.78, 0.03, 17.04], [7.36, 7.33, 17.05], [8.82, 5.87, 17.07], [7.36, 4.41, 17.01], [5.91, 2.92, 16.97], [4.44, 1.49, 17.0], [5.92, 0.06, 16.96], [4.43, 7.33, 16.99], [5.9, 5.87, 16.98], [4.43, 4.4, 16.99], [5.72, 5.9, 10.77]], "top_of_the_easiest_route_A": [[0.65, 1.55, 21.66], [0.42, 5.92, 21.17], [5.05, 1.56, 21.61], [5.1, 5.92, 21.3], [8.55, 8.21, 21.55], [8.51, 3.62, 21.56], [4.18, 8.14, 21.56], [4.16, 3.7, 21.56], [2.82, 1.48, 22.14], [2.77, 5.88, 22.1], [7.2, 1.49, 22.33], [7.16, 5.87, 22.26], [1.95, 8.06, 22.34], [1.91, 3.78, 22.34], [6.36, 8.09, 22.39], [6.33, 3.73, 22.41], [1.51, 1.5, 19.15], [8.78, 0.05, 19.06], [1.55, 7.34, 19.14], [8.83, 5.88, 19.2], [1.54, 4.4, 19.21], [8.79, 2.94, 19.04], [7.35, 1.5, 19.69], [5.92, 0.06, 19.01], [7.33, 7.34, 19.23], [5.85, 5.88, 19.28], [7.34, 4.4, 19.21], [5.94, 2.94, 19.01], [4.46, 1.49, 19.3], [2.97, 0.06, 19.06], [4.41, 7.34, 19.05], [2.96, 5.87, 19.04], [4.43, 4.42, 19.06], [2.96, 2.93, 19.07], [8.14, 7.36, 0.67], [8.12, 3.04, 0.77], [3.74, 7.36, 0.67], [3.72, 3.02, 0.72], [0.26, 0.84, 0.77], [0.22, 5.26, 0.7], [4.61, 0.84, 0.77], [4.59, 5.26, 0.69], [1.6, 7.42, 1.51], [1.58, 3.05, 1.53], [5.98, 7.43, 1.54], [5.96, 3.06, 1.56], [2.47, 0.81, 1.6], [2.46, 5.2, 1.57], [6.86, 0.81, 1.61], [6.85, 5.21, 1.59], [0.26, 1.73, 2.88], [0.26, 6.12, 2.86], [4.64, 1.73, 2.88], [4.64, 6.12, 2.85], [8.16, 8.25, 2.91], [8.16, 3.9, 2.93], [3.77, 8.25, 2.91], [3.77, 3.89, 2.91], [2.4, 1.69, 3.72], [2.4, 6.08, 3.71], [6.78, 1.69, 3.73], [6.78, 6.08, 3.72], [1.53, 8.31, 3.76], [1.53, 3.94, 3.77], [5.91, 8.31, 3.77], [5.91, 3.94, 3.77], [8.1, 7.4, 5.04], [8.09, 3.02, 5.05], [3.72, 7.4, 5.05], [3.71, 3.02, 5.04], [0.2, 0.87, 5.09], [0.2, 5.27, 5.09], [4.58, 0.87, 5.09], [4.58, 5.27, 5.09], [1.58, 7.45, 5.91], [1.57, 3.06, 5.89], [5.95, 7.46, 5.91], [5.94, 3.08, 5.9], [2.44, 0.83, 5.94], [2.43, 5.23, 5.94], [6.81, 0.83, 5.96], [6.82, 5.24, 5.95], [0.24, 1.74, 7.23], [0.25, 6.14, 7.23], [4.62, 1.75, 7.22], [4.64, 6.16, 7.23], [8.13, 8.24, 7.26], [8.13, 3.92, 7.23], [3.77, 8.29, 7.3], [3.74, 3.91, 7.26], [2.4, 1.67, 8.06], [2.39, 6.09, 8.1], [6.72, 1.72, 8.08], [6.77, 6.1, 8.13], [1.5, 8.32, 8.13], [1.51, 3.93, 8.07], [5.92, 8.34, 8.17], [5.84, 4.0, 8.07], [8.14, 7.4, 9.48], [7.98, 3.11, 9.26], [3.73, 7.4, 9.38], [3.68, 3.0, 9.37], [-0.02, 0.82, 9.37], [0.2, 5.23, 9.51], [4.61, 0.85, 9.65], [4.58, 5.29, 9.62], [1.62, 7.38, 10.32], [1.59, 3.12, 10.14], [5.97, 7.4, 10.3], [5.85, 3.05, 10.12], [2.52, 0.72, 10.3], [2.4, 5.21, 10.24], [6.73, 0.89, 10.45], [6.81, 5.19, 10.3], [5.94, 5.87, 12.7], [4.44, 4.4, 12.77], [5.94, 2.92, 12.67], [4.45, 1.49, 12.77], [5.88, -0.03, 12.72], [4.42, 7.32, 12.75], [2.98, 5.87, 12.67], [1.47, 4.44, 12.82], [3.02, 2.95, 12.46], [1.56, 1.5, 12.9], [2.99, 0.05, 12.56], [1.5, 7.3, 12.74], [8.84, 5.85, 12.12], [7.43, 4.42, 12.73], [8.85, 2.91, 12.75], [7.37, 1.43, 12.53], [8.81, -0.02, 12.73], [7.43, 7.28, 12.83], [4.44, 4.39, 14.84], [2.98, 2.95, 14.82], [4.43, 1.49, 14.82], [2.98, 0.02, 14.82], [4.44, 7.33, 14.86], [2.98, 5.86, 14.82], [1.51, 4.41, 14.8], [8.83, 2.93, 14.82], [1.56, 1.49, 14.86], [8.83, 0.02, 14.81], [1.51, 7.31, 14.87], [8.83, 5.86, 14.96], [7.38, 4.42, 14.83], [5.92, 2.95, 14.8], [7.36, 1.48, 14.78], [5.92, 0.02, 14.82], [7.39, 7.29, 14.85], [5.91, 5.86, 14.84], [2.99, 2.95, 17.02], [1.51, 1.49, 17.02], [2.99, 0.03, 16.99], [1.51, 7.34, 17.04], [2.96, 5.86, 16.97], [1.51, 4.41, 17.06], [8.79, 2.94, 17.0], [7.37, 1.49, 16.92], [8.79, 0.04, 17.0], [7.36, 7.32, 17.06], [8.82, 5.86, 17.09], [7.36, 4.41, 17.04], [5.92, 2.92, 16.98], [4.44, 1.49, 17.0], [5.92, 0.06, 16.98], [4.44, 7.33, 16.99], [5.91, 5.86, 16.99], [4.44, 4.4, 16.99], [0.79, 1.66, 10.63]]}, "notes_on_the_results": {"doubts": ["For O as an interstitial, at the interface: in r²SCAN, the cell without the defect is magnetic, which may be an artefact.", "For O as an interstitial, at the interface: the final single point at its lowest form is magnetic, which lowers it by 0.28 eV in r²SCAN, and it wasn't relaxed in that state.", "For O as an interstitial, at the interface: the final single point at its highest point along [100] is magnetic, which lowers it by 0.12 eV in r²SCAN, and it wasn't relaxed in that state.", "For O as an interstitial, at the interface: the final single point at its highest point along [010] is magnetic, which lowers it by 0.12 eV in r²SCAN, and it wasn't relaxed in that state.", "For O as an interstitial, in the perfect crystal: the final single point at its lowest form is magnetic, which lowers it by 0.09 eV in r²SCAN, and it wasn't relaxed in that state.", "In PBEsol, no value that counts from the lowest state at the interface is given. Another form or spin state lies over 0.05 eV below r²SCAN's lowest there, in that method.", "r²SCAN gives CoSi moments here that are probably that functional's error, and which have moved its values at such interfaces by up to about 30%. So the other methods are the better guide."]}, "run_times": ["search for forms and paths on the learned potential PET-MAD (169 atoms): 5,292 s on 16 vCPUs (Intel Xeon).", "r²SCAN relaxations of forms, paths and saddles in the DFT code, 16 runs (169 atoms): 31 to 217 s each on one H100.", "force constants on the learned potential PET-MAD, from which DFT's optimiser starts, 14 runs (169 atoms): 64 to 372 s each on 8 vCPUs (AMD EPYC, AMD EPYC 9755, Intel Xeon).", "search for forms and paths on the learned potential PET-MAD, 19 runs (129 to 169 atoms): 4 to 3,655 s each on 8 vCPUs (AMD EPYC, AMD EPYC 9755, Intel Xeon).", "r²SCAN single point, with a search for lower electronic states, in the DFT code, 25 runs (129 to 169 atoms): 60 to 346 s each on one H100.", "PBEsol stresses of the perfect crystal, for its lattice, in the DFT code (8 atoms): 11 s on 16 vCPUs (AMD EPYC).", "PBEsol single point, with a search for lower electronic states, in the DFT code, 7 runs (129 to 169 atoms): 25 to 47 s each on one H100.", "RPBE stresses of the perfect crystal, for its lattice, in the DFT code (8 atoms): 11 s on 16 vCPUs (AMD EPYC).", "RPBE single point, with a search for lower electronic states, in the DFT code, 7 runs (129 to 169 atoms): 28 to 46 s each on one H100.", "r²SCAN relaxations of forms, paths and saddles in the DFT code, 13 runs (129 atoms): 239 to 1,298 s each on 8 vCPUs (AMD EPYC, Intel Xeon).", "r²SCAN single point, with a search for lower electronic states, in the DFT code (128 atoms): 40 s on one H200.", "PBEsol single point, with a search for lower electronic states, in the DFT code (128 atoms): 23 s on one H200.", "RPBE single point, with a search for lower electronic states, in the DFT code (128 atoms): 27 s on one H200."]}